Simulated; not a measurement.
{"formula": "Zr5MnSb3", "space_group": "P-62m", "property": "surface energy and work function", "of": {"face": "(1 0 -1 1)", "terminations": ["Zr, with Sb at 0.59 Å beneath it as cut", "Zr, with Mn at 0.33 Å beneath it as cut"]}, "method": {"name": "r²SCAN on a slab", "program": "dft", "known_error": "In our r²SCAN tests on four faces of Fe and Ni, work functions were 0.25 to 1.0 eV too low, and Fe's mean surface energy matched measurement; other magnets' are untested."}, "notes": ["The surface stress is rough: in our test on one face of a metal, it went from 0.8 to 1.9 N/m with the mesh and the thickness.", "The moments are sizes, for each element's outermost atoms, however deep those lie. Each is within a sphere whose radius is about 0.4 of its atom's shortest bond, so a change in that bond at the face changes the value by that alone.", "The cut isn't flat, but goes round some atoms.", "The cut breaks 21.8 Zr–Sb (2.93 to 3.10 Å), 21.8 Zr–Zr (2.89 to 3.75 Å) and 3.6 Zr–Mn (2.77 Å) bonds per nm², for the two new faces together.", "The slab's two sides differ, so its energy and stress are their means, and any pair of numbers is in the order of the terminations.", "The slab is bare and stoichiometric. A learned potential (PET-OMat) chose its cut and starting positions, from which r²SCAN relaxed it, with its middle held. A reconstruction may have been missed, and no other thickness was tried.", "The values leave out spin–orbit coupling.", "The remaining notes are on the crystal's structure and ground state.", "r²SCAN can give a metal moments that are too large, or that the real one lacks, and can choose the wrong order."], "caution": "Some of these results are doubtful; see the notes after them.", "structure": {"cell": {"a": 8.689, "c": 5.826}, "sites": [["Zr", "3f", 0.2555, 0, 0], ["Zr", "3g", 0.7137, 0, 0.5], ["Zr", "4h", "1/3", "2/3", 0.2518], ["Mn", "2e", 0, 0, 0.2854], ["Sb", "3f", 0.6093, 0, 0], ["Sb", "3g", 0.3725, 0, 0.5]], "relaxed_in": "r²SCAN", "starting_structure": "a calculated one from the Materials Cloud three-dimensional crystals database, as copied in the data set Massive Atomic Diversity", "slab": {"atoms": 72, "thickness_A": 18.4, "surface_cell": {"a": 8.69, "b": 10.46, "gamma": 114.6}}}, "values": {"mean_surface_energy_J_per_m2": 1.39, "work_function_eV": [3.62, 3.63], "mean_tensile_surface_stress_averaged_over_directions_N_per_m": 1.7, "outer_atoms_move_out_from_slab_middle_A": [{"Zr": -0.68}, {"Zr": -0.75}], "moment_within_spheres_of_topmost_atoms_μB": [{"Mn": 0.97}, {"Mn": 4.18}], "their_moment_within_spheres_in_the_crystal_μB": [{"Mn": 3.39}, {"Mn": 3.39}]}, "ground_state": {"method": "r²SCAN", "program": "dft", "energy_above_hull_meV_per_atom": 56, "magnetic_order": "antiferromagnetic"}, "notes_on_the_results": {"notes": ["Relaxing forms new Mn–Sb bonds of 2.74 Å.", "It moves Mn atoms by up to 2.7 Å, so the values are of a face that has rearranged, and may no longer end as it was cut.", "The slab was started in the crystal's magnetic order, and no other was tried at the face. Some Mn atoms near a face lost over 1.5 μB. That may be real, but the run may also have settled in a higher state, which would make its values false.", "Another cut of this face, which the learned potential puts about as low or lower, wasn't calculated to the end or failed a check.", "The remaining notes are on the crystal's structure and ground state.", "The crystal's relaxation began in space group P6_3/mcm with 18 atoms in the primitive cell, and didn't keep that symmetry.", "Against the structure on which the magnetic orders were first compared, the lowest one's relaxation shifts atoms by up to 0.21 Å."]}, "run_times": {"this_property": ["The learned potential PET-OMat, first guess at the structure, which DFT may not use (36 atoms): 9 s on 4 vCPUs (Intel Xeon).", "The learned potential PET-OMat, screening and relaxations of candidate slabs, 4 runs: from 8 s (at most 105 atoms) to 1.8 min (at most 96 atoms, 4 faces) on 16 vCPUs (AMD EPYC), summing to 4.0 min.", "r²SCAN relaxation in a fixed cell, 2 runs (72 atoms, spin-polarised, cell with vacuum): 8.4 min (15 k-points, 9 steps) and 29 min (16 k-points, 6 steps) on 16 vCPUs.", "r²SCAN relaxation in a fixed cell, 3 runs (72 atoms, spin-polarised, cell with vacuum): from 18 min (20 k-points, 17 steps) to 56 min (20 k-points, 18 steps) on 32 vCPUs, summing to 2.0 h.", "r²SCAN single point, 8 runs (spin-polarised): from 2.9 min (36 atoms, 324 k-points) to 48 min (72 atoms, 36 k-points, cell with vacuum) on 16 vCPUs, summing to 3.1 h.", "Together these used 123 vCPU-hours.", "These runs were for 5 cuts of its faces together."]}}